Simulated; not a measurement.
{"formula": "Mg3NiRh2", "space_group": "Cmmm", "property": "orbital make-up of the electronic states", "method": {"name": "r²SCAN, with Löwdin's projections of the states", "program": "our DFT code", "known_error": "In our tests on 61 crystals, our DFT code and VASP agreed within 0.05 eV on a centre and 1 point on a share nine times in ten, but another choice of orbitals often changes a share by 10 to 60% of itself, and typically moves a centre by 0.1 eV, or by 0.3 for an early metal's d and 0.7 for a metal's p."}, "notes": ["Our DFT code projects the states on free atoms' orbitals, made orthogonal by Löwdin's method, and our own script averages over energy, so counts and shares are approximate.", "A shell's centre is the mean energy of the middle 80% of its filled states, over all its element's atoms, and its marks are the means around their 10% and 90% points. Its count includes its share of the bonds, so a formally empty shell has one too.", "Energies are from the Fermi level, and states are counted down to −12 eV. A shell may have gaps between its marks, so its centre is a mean and needn't be a level. Weight in a distant band can pull a mark far out, and the centre too.", "Densities of states are of both spins, and are converged to about 5%, except beside narrow peaks and in dips. Those at the Fermi level are averaged over about 0.1 eV, so beside a steep edge they take in its tail.", "The rest of the states lies in shells that aren't named, such as most elements' outer s, or in no orbital, as between the atoms. Most metals' empty p shells aren't projected on, so their neighbours' counts and shares take in part of that weight."], "caution": "The crystal's structure or ground state is in some doubt; see the notes after the results.", "structure": {"cell": {"a": 4.302, "b": 12.926, "c": 3.115}, "sites": [["Mg", "2a", 0, 0, 0], ["Mg", "4i", 0, 0.3328, 0], ["Ni", "2c", 0.5, 0, 0.5], ["Rh", "4j", 0, 0.1629, 0.5]], "relaxed_in": "r²SCAN", "starting_structure": "a calculated one from the Alexandria database"}, "values": {"filled_shells": {"Ni 3d": {"electrons_per_atom": 9.1, "centre_eV": -1.32, "lower_mark_eV": -2.5, "upper_mark_eV": -0.6}, "Rh 4d": {"electrons_per_atom": 8.9, "centre_eV": -1.87, "lower_mark_eV": -3.3, "upper_mark_eV": -0.7}}, "states_at_the_fermi_level_per_eV_per_atom": 0.41, "mean_states_per_eV_per_atom_in_ranges_from_the_fermi_level": {"−1.5 to 0 eV": 1.65, "−0.3 to 0 eV": 0.45, "0 to 0.3 eV": 0.39, "0 to 1.5 eV": 0.29}, "shares_at_the_fermi_level_percent": {"Rh 4d": 37, "Ni 3d": 26, "the rest": 37}, "states_at_the_fermi_level_per_eV_per_atom_of_its_element": {"Ni 3d": 0.64, "Rh 4d": 0.46}}, "ground_state": {"method": "r²SCAN", "program": "our DFT code", "energy_above_hull_meV_per_atom": 15, "magnetic_order": "antiferromagnetic", "kind_of_order_is_decided_in_this_method": false}, "notes_on_the_results": {"notes": ["Within 1.5 eV of the Fermi level the density of states, per eV and atom and averaged over about 0.1 eV, is highest (2.78) at −1.00 eV. It stays above half of that from −1.68 to −0.53 eV, which reaches beyond those 1.5 eV. Within 1.5 eV of the Fermi level it is lowest (0.17) at +0.90 eV.", "The remaining notes are on the crystal's structure and ground state.", "The magnetic order is undecided, since the lowest states are too close to rank with confidence. DFT often gives a metal weak moments that the real one lacks, so this one's may not be real."]}, "run_times": {"this_property": ["Our DFT code, r²SCAN single point with density of states (12 atoms, 264 k-points, 1,575-point k-mesh for the density of states, spin-polarised): 34 s on 16 vCPUs (AMD EPYC)."]}}